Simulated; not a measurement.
{"formula": "RbUI2Br8", "space_group": "P-1", "property": "magnetic ground state among collinear orders", "method": {"name": "r²SCAN+rVV10", "program": "dft", "known_error": "On compounds of Ce, Yb and the actinides in our tests, it told rightly whether a magnet has a net moment or is an antiferromagnet in 29 of 41, and gave moments to 30 of 43 that have no magnetic order. Its competing phases and elements may have used any of our builds. Put on one zero, their energies agreed within 0.13 meV per atom in nine of ten, but about one magnetic run in fifty ended in another state."}, "notes": ["The moments are spins alone, and a site's is that within a sphere whose radius is about 0.4 of its atom's shortest bond.", "A label such as Br2 counts that element's sites, in the structure's order.", "The values with spin–orbit coupling rest on a further run, with no atom moved and the spins started along c. All the others leave it out. A small change in an actinide's spin doesn't show that the coupling matters little.", "A partly filled 5f shell has several states in r²SCAN, and a calculation can end in one that is up to 0.1 eV per atom above the lowest, with another gap and another ranking of the magnetic orders.", "The moments on uranium are the spins alone, without the orbital moment, which opposes the spin and is usually as large or larger. The real moments on uranium, and their order, may be quite different, or they may vanish.", "r²SCAN puts the filled 5f levels of uranium too high and the empty ones too low, so the real gap may be much wider than r²SCAN's, as it was by 1.5 to 2 eV in our tests of three dioxides.", "With spin–orbit coupling a gap in r²SCAN+rVV10 is usually too narrow, so it needn't be nearer the real one than the gap without."], "caution": "Some of these results are doubtful; see the notes after them.", "structure": {"cell": {"a": 7.484, "b": 7.633, "c": 8.902, "alpha": 100.28, "beta": 88.7, "gamma": 117.26}, "sites": [["Rb", "1a", 0, 0, 0], ["U", "1b", 0, 0, 0.5], ["I", "2i", 0.6686, 0.4708, 0.8064], ["Br", "2i", 0.2066, 0.8717, 0.6513], ["Br", "2i", -0.0964, 0.6856, 0.2741], ["Br", "2i", 0.339, 0.2166, 0.3584], ["Br", "2i", 0.3636, 0.7802, 1.0282]], "relaxed_in": "r²SCAN+rVV10", "starting_structure": "a calculated one from the Alexandria database"}, "values": {"magnetic_order": "antiferromagnetic", "kind_of_order_is_decided_in_this_method": true, "net_moment_μB_per_formula_unit": 0.0, "site_moments_μB": {"U": [1.2, -1.2], "Br2": [0.05, -0.05], "Br1": [0.05, -0.05], "Br3": [0.03, -0.03]}, "with_spin_orbit": {"sizes_of_spin_moments_μB": {"U": 1.09}}, "without_it_on_the_same_k_points": {"sizes_of_spin_moments_μB": {"U": 1.2}}, "list_of_orders": [{"order": "the ground state's order (spins opposed in all of the U–U pairs at 7.48 Å, all at 7.63 Å and all at 8.90 Å)", "energy_meV_per_magnetic_atom": -0.6}, {"order": "spins opposed in all of the U–U pairs at 7.48 Å, all at 7.63 Å and none at 8.90 Å", "energy_meV_per_magnetic_atom": -0.6}, {"order": "spins opposed in all of the U–U pairs at 7.48 Å, none at 7.63 Å and none at 8.90 Å", "energy_meV_per_magnetic_atom": -0.5}, {"order": "spins opposed in all of the U–U pairs at 7.48 Å, none at 7.63 Å and all at 8.90 Å", "energy_meV_per_magnetic_atom": -0.5}, {"order": "parallel spins", "energy_meV_per_magnetic_atom": 0}]}, "ground_state": {"method": "r²SCAN+rVV10", "program": "dft", "energy_above_hull_meV_per_atom": 36}, "notes_on_the_results": {"notes": ["By their coarse meshes of k-points, the list's energies can be several meV off.", "The crystal's relaxation moved far from the starting structure.", "The crystal's strongest bonds, judged by their lengths, formed layers before its relaxation, and now form a three-dimensional network.", "Spins are opposed in all of the U–U pairs at 7.48 Å and in all at 7.63 Å. The spins form alternating (1 −1 1) layers, 5.5 Å apart. With its spins parallel, the net moment is 1.00 μB per formula unit, which counts the spin outside the spheres too. The spins lie 7.5 Å or more apart and hardly couple, so they would be paramagnetic at all but the lowest temperatures.", "This is the lowest state found from 13 collinear starts. The list's distances and energies, per U, are from rougher runs with fewer k-points, on the structure relaxed from parallel spins. With the full k-points, and relaxed only where that promised a gain, this state lies 0.6 meV per U below parallel spins. Relaxing this order promised next to no gain, so its structure is the one to which the parallel start relaxed. The list leaves out further states, from −0.1 up."]}}